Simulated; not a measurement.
{"formula": "Mg6PtAu5", "space_group": "Immm", "property": "Mössbauer parameters", "of": {"nucleus": "197Au"}, "method": {"name": "r²SCAN", "program": "dft", "known_error": "Those of linear gold(I) were 11 to 38% too small, and those of square-planar gold(III) up to 1.9 mm/s off, most of all where the measured one is near zero."}, "notes": ["Spin–orbit coupling is left out, which can move the gradients at and beside Pt and Au. In our tests it moved some heavy elements' by next to nothing, and Bi's in Bi₂Se₃ by over half.", "The line was fitted to shifts from −1.47 to +2.45 mm/s, so one outside that range may be further off."], "caution": "Some of these results are doubtful; see the notes after them.", "structure": {"cell": {"a": 4.585, "b": 6.526, "c": 13.758}, "sites": [["Mg", "4g", 0, 0.242, 0], ["Mg", "8l", 0, 0.2539, 0.3366], ["Pt", "2b", 0, 0.5, 0.5], ["Au", "2c", 0.5, 0.5, 0], ["Au", "4i", 0, 0, 0.1683], ["Au", "4j", 0.5, 0, 0.3331]], "relaxed_in": "r²SCAN", "starting_structure": "a calculated one from the Alexandria database"}, "values": {"sites": {"Au1": {"isomer_shift_mm_per_s": null, "quadrupole_splitting_mm_per_s": -0.69, "Vzz_1e21_V_per_m2": -6.44, "asymmetry": 0.3, "Vzz_axis": "along b"}, "Au2": {"isomer_shift_mm_per_s": null, "quadrupole_splitting_mm_per_s": 0.35, "Vzz_1e21_V_per_m2": 3.22, "asymmetry": 0.27, "Vzz_axis": "along b"}, "Au3": {"isomer_shift_mm_per_s": null, "quadrupole_splitting_mm_per_s": null}}}, "ground_state": {"method": "r²SCAN", "program": "dft", "energy_above_hull_meV_per_atom": 7, "magnetic_order": "none"}, "notes_on_the_results": {"notes": ["The parameters are for atoms at rest. Velocities are for the γ ray of 77.3 keV. The splitting has the sign of eQVzz, for the ground level's tabulated quadrupole moment Q of +547 mb (Stone, IAEA, INDC(NDS)-0833, 2021). A site's number counts its element's sites in the structure's order.", "At Au1 the isomer shift comes out as +4.05 mm/s.", "At Au1, a coarser mesh of k-points changes the quadrupole splitting by 0.09 mm/s.", "At Au2 the isomer shift comes out as +4.09 mm/s.", "At Au2, a coarser mesh of k-points changes the quadrupole splitting by 0.07 mm/s.", "At Au3 the isomer shift comes out as +4.46 mm/s.", "At Au3 the calculation gives a quadrupole splitting of −0.06 mm/s, from Vzz = −0.59 along a and η = 0.04 (a coarser mesh of k-points changes it by 0.09 mm/s), with Vzz in 10²¹ V/m². The mesh changes the quadrupole splitting by more than its size, so it isn't given as a value.", "By Löwdin's projections in the DFT code, Au1's d orbitals hold 9.83 electrons, and dxy + dx²−y² − (dxz + dyz)/2 − dz² is 0.00, with z along the axis of Vzz; Au2's d orbitals hold 9.83 electrons, and dxy + dx²−y² − (dxz + dyz)/2 − dz² is 0.00, with z along the axis of Vzz; Au3's d orbitals hold 9.83 electrons, and dxy + dx²−y² − (dxz + dyz)/2 − dz² is 0.00, with z along the axis of Vzz. These counts move charge from anions to cations, so they compare only between sites with like neighbours, and to about 0.03 electron. A positive imbalance makes Vzz more positive, but uneven p orbitals, which aren't counted, often outweigh it.", "The isomer shift is against a source in Pt, from the density at the nucleus by a straight line that is fitted to the measured shifts of 12 sites. It misses those by nearly a fifth of their range, so the shift isn't given as a value."]}, "run_times": {"this_property": ["r²SCAN single point with electric field gradients (12 atoms, 960 k-points): 50 s on 4 vCPUs (Intel Xeon).", "r²SCAN single point with electric field gradients on a coarser k-mesh as a check (12 atoms, 480 k-points): 37 s on 4 vCPUs (Intel Xeon).", "r²SCAN single point (12 atoms, 480 k-points): 15 s on 16 vCPUs (AMD EPYC).", "Together these used 9.8 vCPU-minutes."]}}